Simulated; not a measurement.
{"formula": "ThPa2Fe", "space_group": "Cmcm", "property": "Bader charges", "method": {"name": "r²SCAN, with Bader's analysis of the density", "program": "our DFT code", "known_error": "In our tests on over 100 crystals, our DFT code's and VASP's mean charges of an element differed by 0.01 e in the median, and by about 0.3 e at most, in perchlorates, where our DFT code's match a calculation with all the electrons."}, "notes": ["A Bader charge is not an oxidation state: in a salt it's usually smaller, and in an alloy it also counts how the atoms share the space.", "Our own script averages the atoms' charges, and gives any maximum of the density on a bond between two like atoms of a non-metal or metalloid to those atoms.", "Electrons between the atoms, as in an electride, count as an atom's unless the density has a maximum there.", "The values leave out spin–orbit coupling.", "The remaining notes are on the crystal's structure and ground state.", "Few compounds of Pa have been made, so a missing competing phase is likelier than usual.", "r²SCAN puts the magnetic metals Cr, Fe and Co too low in energy beside many of their compounds, so one that has been made can seem unstable, most of all where that element is among its competing phases.", "DFT can miss strong correlation in the 5f bands of protactinium, so the real states at the Fermi level may be quite different."], "values": {"mean_charges_e": {"Th": 0.74, "Pa": 0.22, "Fe": -1.18}, "mean_basin_volumes_Å3": {"Th": 25.3, "Pa": 25.4, "Fe": 16.1}}, "structure": {"cell": {"a": 3.497, "b": 11.268, "c": 9.363}, "sites": [["Th", "4c", 0, 0.0865, 0.25], ["Pa", "8f", 0, 0.3612, 0.0613], ["Fe", "4c", 0, 0.8099, 0.25]], "relaxed_in": "r²SCAN", "starting_structure": "a calculated one from the Alexandria database"}, "ground_state": {"method": "r²SCAN", "program": "our DFT code", "energy_above_hull_meV_per_atom": 3, "magnetic_order": "none"}, "run_times": {"this_property": ["Our DFT code, r²SCAN single point with Bader charges (8 atoms, 576 k-points): 49 s on 4 vCPUs (AMD EPYC)."]}}